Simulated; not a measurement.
{"formula": "Ti2NbP2", "space_group": "P4/mbm", "property": "orbital make-up of the electronic states", "method": {"name": "r²SCAN, with Löwdin's projections of the states", "program": "our DFT code", "known_error": "In our tests on 61 crystals, our DFT code and VASP agreed within 0.05 eV on a centre and 1 point on a share nine times in ten, but another choice of orbitals often changes a share by 10 to 60% of itself, and typically moves a centre by 0.1 eV, or by 0.3 for an early metal's d and 0.7 for a metal's p."}, "notes": ["Our DFT code projects the states on free atoms' orbitals, made orthogonal by Löwdin's method, and our own script averages over energy, so counts and shares are approximate.", "A shell's centre is the mean energy of the middle 80% of its filled states, over all its element's atoms, and its marks are the means around their 10% and 90% points. Its count includes its share of the bonds, so a formally empty shell has one too.", "Energies are from the Fermi level, and states are counted down to −17 eV. A shell may have gaps between its marks, so its centre is a mean and needn't be a level. Weight in a distant band can pull a mark far out, and the centre too.", "Densities of states are of both spins, and are converged to about 5%, except beside narrow peaks and in dips. Those at the Fermi level are averaged over about 0.1 eV, so beside a steep edge they take in its tail.", "The rest of the states lies in shells that aren't named, such as most elements' outer s, or in no orbital, as between the atoms. Most metals' empty p shells aren't projected on, so their neighbours' counts and shares take in part of that weight."], "structure": {"cell": {"a": 6.582, "c": 3.399}, "sites": [["Ti", "4g", 0.1579, 0.6579, 0], ["Nb", "2b", 0, 0, 0.5], ["P", "4h", 0.3606, 0.8606, 0.5]], "relaxed_in": "r²SCAN", "starting_structure": "a calculated one from the Alexandria database"}, "values": {"filled_shells": {"Ti 3d": {"electrons_per_atom": 3.0, "centre_eV": -2.48, "lower_mark_eV": -6.7, "upper_mark_eV": -0.5}, "Nb 4d": {"electrons_per_atom": 4.5, "centre_eV": -2.56, "lower_mark_eV": -6.9, "upper_mark_eV": -0.5}, "P 3p": {"electrons_per_atom": 3.7, "centre_eV": -4.83, "lower_mark_eV": -6.9, "upper_mark_eV": -2.6}}, "states_at_the_fermi_level_per_eV_per_atom": 0.6, "mean_states_per_eV_per_atom_in_ranges_from_the_fermi_level": {"−1.5 to 0 eV": 0.59, "−0.3 to 0 eV": 0.63, "0 to 0.3 eV": 0.55, "0 to 1.5 eV": 0.76}, "shares_at_the_fermi_level_percent": {"Ti 3d": 51, "Nb 4d": 33, "P 3p": 9, "the rest": 7}, "states_at_the_fermi_level_per_eV_per_atom_of_its_element": {"Ti 3d": 0.77, "Nb 4d": 0.99, "P 3p": 0.13}}, "ground_state": {"method": "r²SCAN", "program": "our DFT code", "energy_above_hull_meV_per_atom": 74, "magnetic_order": "none"}, "notes_on_the_results": {"notes": ["Within 1.5 eV of the Fermi level the density of states, per eV and atom and averaged over about 0.1 eV, is highest (1.10) at the upper end of that range. Within 1.5 eV of the Fermi level it is lowest (0.27) at −0.40 eV."]}, "run_times": {"this_property": ["Our DFT code, r²SCAN single point with density of states (10 atoms, 396 k-points, 1,900-point k-mesh for the density of states): 14 s on 16 vCPUs (AMD EPYC)."]}}